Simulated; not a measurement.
{"step": "CH3C(CH3)NCHC* → CH3C(CH2)NCHC* + H*", "face": "NiSi₂(111)", "about": "Part of a network of reactions for the thermal atomic layer deposition of NiSi2 on itself. The slab was cut from the crystal at rev-vdW-DF2's lattice (a = 5.437 Å), and is 10.9 Å thick, with its lowest 50% of atoms held and Si outermost. In rev-vdW-DF2 it had the lowest surface energy of 18 endings of 9 low-index faces that aren't polar, each in its smallest cell, at chemical potentials midway between those of the film's equilibria with its two neighbouring solids. In rev-vdW-DF2's tests of this slab with Cl, CO and an adatom, a finer k-mesh than the energies' moved an energy of adsorption by up to 0.02 eV (2.5%), a wider cell (where the site was the same) by 0.009 eV (1.1%), and more held layers by 0.01 eV (1.2%), where the percentages are of those energies' mean size.", "method": "Plane-wave PAW DFT in our DFT code. rev-vdW-DF2 made the structures and vibrations, from starts that learned potentials proposed, and r²SCAN+rVV10, optB88-vdW and RPBE are single points on those structures. optB88-vdW is close kin to rev-vdW-DF2, so their agreement shows little, and RPBE has no dispersion, so it binds large fragments too weakly. A star marks what is adsorbed. Each fragment is alone in its cell on a clean face, where a film that grows is crowded and rough. Energies are electronic, with no zero-point energy unless they say so. The slab is Ni36Si72, with its lowest 54 atoms held, in a cell of 1.15 nm² by 30 Å, with a dipole correction. Its k-mesh is 2×2 shifted for structures and 3×3 shifted for energies, which are extrapolated from a Gaussian smearing of 0.2 eV. Each energy had a search for lower electronic states. rev-vdW-DF2's also tested for a magnet, and the other methods have spin only where it found one. Wavenumbers are with the slab held still, so by the reduced mass the stretch of a bond to one of its atoms is too low, by up to about half where that atom is much the lighter. Reactants and products are each at their lowest found, and apart, from runs that aren't among those timed here. Atoms count as bonded within 1.22 times the sum of their covalent radii plus 0.1 Å, and hollows of different stacking aren't told apart.", "search": "The learned potential PET-MAD began 18 scans and 40 guesses with the bonds half made, and refined the lowest, which it also tried at 24 other places. Another learned potential climbed from 32 copies of the lowest tops. DFT tried 3 of the lowest paths, and a lower one may exist. Moves between sites and conformers are taken to be faster than the step. One calculator jumped between all these structures, which is the likely cause of any warning on its trajectory's energy.", "known_errors": ["Against 15 barriers of small molecules on Ru, Rh, Ir and NiAl, derived from measurements (three are those of functionals that match molecular beams, one of them RPBE), the mean absolute error was 0.41 eV (46% of the mean size) in rev-vdW-DF2, 0.50 (55%) in r²SCAN+rVV10, 0.35 (39%) in optB88-vdW and 0.16 (18%) in RPBE. On average rev-vdW-DF2 put the 7 from the gas 0.56 eV (77%) too low, the 5 splittings on the surface 0.29 eV (31%) too low and the 3 recombinations 0.28 eV (22%) too high. In rev-vdW-DF2, 29 differences between them of over 0.2 eV (0.87 on average) were 58% off, and 86% had the right sign. So rev-vdW-DF2 missed our pass mark (0.2 eV and 25%, with differences under 50% off and 85% right in sign). RPBE met it. Trends between faces are barely tested. No measured case had a halogen, a precursor or a large ligand, or was on Mo or a silicide.", "A random 162 steps were searched again on PET-MAD alone, about three times as hard and from another seed. In rev-vdW-DF2 its top was over 0.1 eV lower (about 14% of a typical barrier) in 24, and that much higher in 11. Only 10 of the lower ones were converged saddles that lead to the products, and those were at most 0.5 eV lower.", "As a test of the program alone, VASP made r²SCAN+rVV10 single points on the same structures for 1099 steps of smaller fragments without spin. Its barriers differed from our DFT code's by a mean 0.004 eV (0.6% of their mean size), and by at most 0.03."], "outcome": "The top is a saddle that was converged on DFT's forces, with a negative curvature along its mode. DFT relaxations from its two sides gave the structures before and after it. Those could stop at 0.05 eV/Å, so either may be a shelf and no true minimum.", "top_above_the_reactants_eV": {"rev-vdW-DF2": 0.57, "r²SCAN+rVV10": 0.56, "optB88-vdW": 0.58, "RPBE": 0.71, "range": "0.15 eV, 25% of their mean size (0.02 eV without RPBE)"}, "reaction_energy_eV": {"rev-vdW-DF2": 0.01, "r²SCAN+rVV10": -0.08, "optB88-vdW": -0.02, "RPBE": 0.2, "range": "0.28 eV, of values near zero (0.09 eV without RPBE)", "signs": "differ, but only by RPBE's"}, "rates": {"about": "By transition-state theory, at kT/h over the highest in free energy of the top and the two sides, with no tunnelling, diffusion or count of equivalent paths. Where two fragments meet, a constant is per site, and is to be multiplied by both coverages. The adsorbate's atoms vibrate harmonically on a rigid slab, with imaginary modes and those under 50 cm⁻¹ raised to that, which understates the entropy of what is loosely bound.", "°C": [200, 300, 400], "forward": {"rev-vdW-DF2_zero_point_change_to_the_top_eV": -0.15, "rev-vdW-DF2_prefactor_over_the_top_at_300_°C_per_s": "7.9e+11", "log10_rate_constant_per_s": {"rev-vdW-DF2": [7.3, 8.1, 8.7], "r²SCAN+rVV10": [7.5, 8.3, 8.8], "optB88-vdW": [7.3, 8.1, 8.7], "RPBE": [5.9, 6.9, 7.7], "range": [1.6, 1.4, 1.1], "range_without_RPBE": [0.2, 0.2, 0.1]}}, "backward": {"rev-vdW-DF2_zero_point_change_to_the_top_eV": -0.04, "rev-vdW-DF2_prefactor_over_the_top_at_300_°C_per_s": "8.0e+12", "log10_rate_constant_per_s": {"rev-vdW-DF2": [7.4, 8.4, 9.1], "r²SCAN+rVV10": [6.5, 7.6, 8.4], "optB88-vdW": [6.9, 8.0, 8.8], "RPBE": [7.9, 8.8, 9.4], "range": [1.4, 1.2, 1.0], "range_without_RPBE": [0.9, 0.8, 0.7]}}}, "in_rev-vdW-DF2": {"apart": {"CH3C(CH3)NCHC*": "C to 1 Ni and 1 Si; N to 1 Si", "CH3C(CH2)NCHC*": "C to 1 Ni and 1 Si; N to 1 Si; C to 1 Si", "H*": "H to 1 Si"}, "along_the_path": {"before": {"eV_against_the_top_on_the_structures_mesh": -0.59, "parting_C10–H12_Å": 1.11, "bonded": "C to 1 Ni and 1 Si; N to 1 Si"}, "top": {"eV_against_the_top_on_the_structures_mesh": 0.0, "parting_C10–H12_Å": 1.61, "bonded": "C to 1 Ni and 1 Si; N to 1 Si; H to 1 Si"}, "after": {"eV_against_the_top_on_the_structures_mesh": -0.4, "parting_C10–H12_Å": 3.5, "bonded": "C to 1 Ni and 1 Si; N to 1 Si; H to 1 Si"}}, "at_the_top": {"bonds_to_the_slab_Å": {"C1–Si(s)": [1.8], "C1–Ni(s)": [1.97], "N4–Si(s)": [1.87], "H12–Si(s)": [1.66]}, "own_bonds_Å": {"C1–C2": 1.35, "C2–N4": 1.39, "N4–C5": 1.38, "C5–C6": 1.5, "C5–C10": 1.38}, "bader_charge_e": -1.77, "bader_charges_e": {"C1": -0.99, "C2": 0.36, "N4": -1.41, "C5": 0.42, "C6": 0.03, "C10": -0.07}, "work_function_eV": {"clean": 4.74, "with_it": 3.98}, "d_band_centre_of_the_bonded_atoms_when_clean_eV": -2.67, "largest_move_of_a_slab_atom_Å": 0.13, "wavenumbers_cm-1": "878i 64 123 147 214 230 258 278 357 408 422 484 515 572 655 701 780 796 879 960 1001 1022 1029 1159 1170 1265 1317 1357 1377 1429 1440 1498 1549 2924 2979 3003 3045 3073 3118", "structure_Å": "C1 0.00 0.00 1.07; C2 0.20 0.95 2.01; H3 0.86 0.79 2.86; N4 -0.35 2.22 1.86; C5 -0.10 3.23 2.77; C6 0.77 2.93 3.95; H7 0.37 2.12 4.57; H8 1.79 2.64 3.63; H9 0.86 3.83 4.58; C10 -0.51 4.53 2.52; H11 -0.40 5.27 3.31; H12 0.58 5.17 1.53; H13 -1.31 4.72 1.80; Ni(s) -0.92 0.21 -0.65; Si(s) 1.08 -1.06 0.09; Si(s) -0.89 2.40 0.08; Si(s) 1.03 5.65 0.01"}}, "run_times": ["a search for a fragment's poses with the learned potential PET-MAD (121 atoms): 2,379 s on 16 vCPUs (Intel Xeon).", "a search for a step's saddles with the learned potential PET-MAD (121 atoms): 1,809 s on 16 vCPUs (Intel Xeon).", "rev-vdW-DF2 search for a saddle and its ends in our DFT code, with the learned potential PET-MAD choosing the steps (121 atoms): 900 s on 16 vCPUs (AMD EPYC).", "rev-vdW-DF2 relaxation of a slab in our DFT code (108 atoms): 33 s on 16 vCPUs (AMD EPYC).", "rev-vdW-DF2 single point on a slab in our DFT code, with a search for lower electronic states, 3 runs (108 to 121 atoms): 26 to 335 s each on 16 vCPUs (AMD EPYC).", "r²SCAN+rVV10 single point on a slab in our DFT code, with a search for lower electronic states, 2 runs (108 to 121 atoms): 154 to 211 s each on 16 vCPUs (AMD EPYC).", "optB88-vdW single point on a slab in our DFT code, with a search for lower electronic states, 2 runs (108 to 121 atoms): 47 to 83 s each on 16 vCPUs (AMD EPYC).", "RPBE single point on a slab in our DFT code, with a search for lower electronic states, 2 runs (108 to 121 atoms): 34 to 44 s each on 16 vCPUs (AMD EPYC).", "searches for saddles and their ends with a learned potential, and not DFT (121 atoms): 8 s on one shared H100.", "rev-vdW-DF2 force constants of an adsorbate by finite differences in our DFT code, 3 runs (121 atoms): 491 to 718 s each on 16 vCPUs (AMD EPYC, Intel Xeon)."]}